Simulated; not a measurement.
{"formula": "Ba2Cu2In", "space_group": "Cmmm", "property": "relaxed structure and formation energy", "method": {"name": "r²SCAN", "program": "dft", "known_error": "On alloys and other crystals with few anions or none in our tests, it missed measured formation enthalpies by 0.05 eV per atom and volumes by 1.5% on average. Its competing phases and elements may have used any of our builds. Put on one zero, their energies agreed within 0.13 meV per atom in nine of ten, but about one magnetic run in fifty ended in another state."}, "notes": ["A learned potential took the relaxation's first steps, and DFT finished it. No distortion of lower symmetry was looked for, except any that an order of spins or orbitals brings, so the crystal may be unstable against one.", "The hull is built from a list of measured and predicted phases of these elements, in the same method. Most of those were relaxed by a learned potential and then loosely by DFT, which in a few left the potential's cell as it was.", "In our tests the cohesive energies of 22 transition metals missed by 0.4 eV per atom on average, and a compound carries its elements' errors in proportion.", "The states at the Fermi level are averaged over about 0.1 eV.", "The formation energy is relative to bcc Ba, fcc Cu and tetragonal In.", "Our list of phases has no other structure of this formula, so none was compared."], "structure": {"cell": {"a": 4.316, "b": 15.774, "c": 4.372}, "sites": [["Ba", "4i", 0, 0.1286, 0], ["Cu", "4j", 0, 0.2891, 0.5], ["In", "2c", 0.5, 0, 0.5]], "relaxed_in": "r²SCAN", "before_relaxation": {"source": "a calculated one from the Alexandria database", "space_group": "Cmmm", "cell": {"a": 4.365, "b": 15.975, "c": 4.38}, "sites": [["Ba", "4i", 0, 0.129, 0], ["Cu", "4j", 0, 0.2901, 0.5], ["In", "2c", 0.5, 0, 0.5]]}}, "values": {"formation_energy_eV_per_atom": -0.166, "energy_above_hull_meV_per_atom": 97, "cohesive_energy_eV_per_atom": 3.02, "band_gap_eV": 0.0, "states_at_fermi_level_per_eV_per_atom": 0.62, "unenhanced_sommerfeld_coefficient_mJ_per_K2_per_mol_of_atoms": 1.46, "density_g_per_cm3": 5.76, "volume_Å3_per_atom": 29.77, "magnetic_order": "none", "dimensions_of_bonding": 3, "is_polar": false, "nearest_neighbours_Å": {"Cu–Cu": 2.49, "Cu–In": 3.33, "Ba–Cu": 3.34}, "neighbours": {"Ba": "6 Cu (4 at 3.34 and 2 at 3.35 Å), 4 In at 3.68 Å and 1 Ba at 4.06 Å", "Cu": "2 Cu at 2.49 Å (121° apart), 1 In at 3.33 Å and 6 Ba (4 at 3.34 and 2 at 3.35 Å)", "In": "2 Cu at 3.33 Å (180° apart) and 8 Ba at 3.68 Å"}, "lowest_mixture_of_other_formulas": [{"formula": "BaCu13", "space_group": "Fm-3c", "share_of_atoms": 0.431, "formation_energy_eV_per_atom": -0.011, "structure_is_from": "the Materials Project"}, {"formula": "Ba28In11", "space_group": "Imm2", "share_of_atoms": 0.388, "formation_energy_eV_per_atom": -0.395, "structure_is_by_analogy": true}, {"formula": "BaIn", "space_group": "Cmcm", "share_of_atoms": 0.181, "formation_energy_eV_per_atom": -0.579, "structure_is_from": "the Materials Project"}], "energy_above_that_mixture_meV_per_atom": 97}, "notes_on_the_results": {"notes": ["No lower state came from starting with parallel or opposed spins."]}, "run_times": {"relaxation_and_ground_state": ["The learned potential PET-MAD, first guess at the structure, which DFT may not use (5 atoms): 21 s on 4 vCPUs (AMD EPYC).", "r²SCAN single point, 10 runs: from 7 s (5 atoms, 216 k-points, light settings) to 28 s (10 atoms, 108 k-points, spin-polarised, light settings) on 4 vCPUs (AMD EPYC), summing to 2.4 min.", "r²SCAN single point, 2 runs (10 atoms, 144 k-points, spin-polarised, light settings): 20 s each on 16 vCPUs (AMD EPYC).", "r²SCAN relaxation (5 atoms, 280 k-points, 5 steps): 18 s on 4 vCPUs (AMD EPYC).", "r²SCAN relaxation (5 atoms, 576 k-points, 5 steps): 13 s on 16 vCPUs (AMD EPYC).", "r²SCAN single point with band energies (5 atoms, 320 k-points, bands at 262 k-points): 10 s on 16 vCPUs (AMD EPYC).", "Together these used 29 vCPU-minutes."]}}